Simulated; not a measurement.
{"property": "hyperfine couplings of a paramagnetic defect, as ESR and ENDOR would see them", "host": "rock-salt MgO", "formula": "MgO", "defect": "Na on a site of Mg next to a vacancy of Mg", "symbol": "Na_Mg–v_Mg", "charge": 0, "spin_S": "3/2", "method": "Every coupling is calculated by DFT, and not measured, in the plane-wave PAW program VASP 6.6.1 (a patched build), with the tensors as in Szász, Hornos, Marsman and Gali (Phys. Rev. B 88, 075202). Each is under its method's name: the screened hybrid HSE06; DD-PBE0, an unscreened hybrid with a share of 1/ε∞ = 0.333 of exact exchange (with ε∞ from r²SCAN in our DFT code); the meta-GGA r²SCAN; or the GGA PBEsol. With less exact exchange a trapped carrier tends to spread further. The cell has 160 sites, on r²SCAN's lattice from our DFT code, with the Γ point alone, a cutoff of 405 eV and the PAW files Mg_pv, Na_pv and O. The starting structure and the spin came from an earlier search over sites, shapes and spins, in r²SCAN and HSE06 in our DFT code. HSE06 relaxed it at that spin, aiming at forces under 0.05 eV/Å. Each method was then made self-consistent at that one structure and spin, from HSE06's orbitals. The contact term includes VASP's perturbative term for the core's polarisation at O, which VASP finds with a GGA's potential in every method. It leaves out the frozen core's polarisation at Mg and Na. No zero-field splitting is given, since this method can't give one for spins on heavier atoms or on separate anions. The calculation is scalar-relativistic, with no spin–orbit coupling, and so has no g shift and no orbital term. It has no vibrations either. Nuclear spins, moments and abundances are from EasySpin's table, after Stone (IAEA INDC(NDS)-0658 and 0650).", "lab_check": "For nuclei other than transition-metal guests' own, the method passed its check against 73 measured couplings of 45 centres: HSE06's median error in a coupling's size was 7%, with 65 within 30%. DD-PBE0's was 7%, r²SCAN's 10% and PBEsol's 19%. HSE06's median error in 16 measured quadrupole couplings' sizes was 8%, and 58 of 71 centres had the point group of their source's model. Signs weren't checked, and many of the measured values were read from abstracts or from others' tables. Another 8 measured centres have no finished calculation.", "known_error": "In tests in HSE06 on a few centres, the largest coupling of the atom with the most spin changed by up to 7% in a cell twice as large (5 centres, in SiC, AlN, Si₃N₄ and HfO₂), by up to 3% with a higher cutoff and finer grids (9 centres), and by under 1% when relaxed further (10). In the first two of those tests, weaker couplings changed by up to 11% and 6%. All of those were at the Γ point. For five more centres in smaller cells of InGaZnO₄, In₂O₃ and ZnO, three of them at a mean-value point, the higher cutoff and finer grids changed none by over 4%. In narrower gaps the spin reaches further, and the errors are larger: for Se⁺ in Si, in PBEsol, 512 sites on a mesh changed the nearest Si's coupling by about 20%, and a weaker one by over a factor of two. Each PAW file was tested on a few small radicals or free ions, against all-electron X2C in PySCF in the same functional, with the coupling's operator by our own code. Each isotope below has VASP's error in a for the worst test with s-like spin, and for the worst with pure p or d spin, whose a comes from polarisation alone, where there was such a test. Those errors are percentages of the all-electron HSE06 value, and a positive one lies on the side away from zero. With p or d spin, much of r²SCAN's and PBEsol's difference from HSE06 in a is this error in the core's treatment, so b and the atoms' spins compare the functionals more fairly. The field gradients weren't tested in that way. Quadrupole couplings of B, Zn, Ga, Ge and In may be somewhat off. Searching 61 defects again, with three times the random moves, found a lower state at 7 of their 183 stable charges (4%).", "definitions": "Couplings are for H = S·A·I, with the state's whole spin S, and include the sign of the isotope's magnetic moment. The isotropic part a is the contact term. The axial part b is half of the dipolar principal value of largest size, so an axial tensor has a + 2b along its axis and a − b across it. At g = 2, 28.0 MHz splits a line by 1 mT. Vzz is the electric field gradient's principal value of largest size, and η is |Vxx − Vyy|/|Vzz|. In the methods other than HSE06, b and Vzz are from the principal values whose axes lie nearest to HSE06's. An atom's spin is the net spin, in electrons, of all the space that is nearer to it than to any other atom, so a vacancy's is shared among its neighbours. The parts by angular momentum are those within its PAW sphere, which misses much of a diffuse orbital and can take in some of a neighbour's. Places are in Å from the defect's middle. They and the axes are in the Cartesian frame of the primitive cell below. A small v is a vacancy.", "structure_in_HSE06": {"in_words": "One Na lies on a 6-fold site of Mg, with 6 O at 2.21 to 2.25 Å. A 6-fold site of Mg is empty, 2.95 Å from the Na.", "atoms_as_element_x_y_z_spin": ["Na 0.00 -1.05 1.04 0.00", "O 0.00 3.16 -1.05 0.77", "O 0.00 1.20 1.10 0.80", "O 0.00 -1.12 -1.20 0.81", "O -2.19 1.05 -1.02 0.11", "O 2.20 1.04 -1.02 0.11", "O -2.21 -1.04 1.05 0.00", "O 2.21 -1.04 1.05 0.00", "O 0.00 -3.27 1.05 0.01", "O -0.01 -1.05 3.27 0.01", "O 0.00 1.06 -3.29 0.03", "Mg -2.04 1.04 -3.10 0.00", "Mg 2.04 1.05 -3.10 0.00"]}, "spin_on_all_atoms_by_element": {"HSE06": {"Mg": -0.04, "Na": 0.0, "O": 3.04}, "DD-PBE0": {"Mg": -0.03, "Na": 0.0, "O": 3.03}, "r²SCAN": {"Mg": -0.05, "Na": 0.0, "O": 3.05}, "PBEsol": {"Mg": -0.03, "Na": 0.0, "O": 3.03}}, "isotopes": {"²³Na": {"I": "3/2", "γ/2π_MHz/T": 11.269, "Q_barn": 0.104, "natural_abundance_percent": 100.0, "tests_on_radicals": {"with s-like spin": {"all_electron_a_in_HSE06_MHz": 877, "VASP's_error_percent": {"HSE06": -3, "r²SCAN": -13, "PBEsol": -3}}}}, "¹⁷O": {"I": "5/2", "γ/2π_MHz/T": -5.774, "Q_barn": -0.0256, "natural_abundance_percent": 0.038, "tests_on_radicals": {"with s-like spin": {"all_electron_a_in_HSE06_MHz": -275, "VASP's_error_percent": {"HSE06": 3, "r²SCAN": 15, "PBEsol": 6}}, "with pure p spin": {"all_electron_a_in_HSE06_MHz": -58.8, "VASP's_error_percent": {"HSE06": 5, "r²SCAN": 69, "PBEsol": 19}}, "VASP's_error_in_b_in_HSE06_percent": 2}}, "²⁵Mg": {"I": "5/2", "γ/2π_MHz/T": -2.608, "Q_barn": 0.199, "natural_abundance_percent": 10.0, "tests_on_radicals": {"with s-like spin": {"all_electron_a_in_HSE06_MHz": -177, "VASP's_error_percent": {"HSE06": 0, "r²SCAN": -6, "PBEsol": 0}}, "VASP's_error_in_b_in_HSE06_percent": 1}}}, "about_the_shells": "No symmetry was imposed on the runs. The approximate point group has those of the crystal's operations that keep the nearby atoms within 0.07 Å (0.2 Å in a flexible network, if its bonds match), and the main spins and their couplings within 15%, in HSE06 or on a mesh if one was run. Spins and tensors are averaged over it, since the supercell and its k-point often have less symmetry than the defect. Where they split like nuclei by more than that, the group found is too low. A shell is the nuclei of one element that lie about as far from the defect's middle and whose principal values match within about 5% of the largest, by symmetry or by chance. Its values are their mean, and its place, neighbours and axis are those of one of them. Only the defect's own atoms, those with the most spin and the most strongly coupled are given, and none that lies nearly as close to the defect's image in the next cell. The values are for one frozen structure, whose spin can be gathered on fewer atoms than ESR finds. A real centre that hops or tunnels between like distortions shows their average, and one on another of the host's sites may differ.", "approximate_point_group": "Cs", "shells": [{"nucleus": "²³Na", "count": 1, "role": "the defect's own", "place_Å": "0.00 -1.05 1.04", "from_the_nearest_atom_with_the_most_spin_Å": 2.25, "neighbours": "6 O at 2.21 to 2.25 Å", "spin_on_each_atom": {"HSE06": -0.001, "DD-PBE0": 0.0, "r²SCAN": -0.003, "PBEsol": -0.002}, "spin_in_its_sphere_in_HSE06": {"s": -0.001, "p": -0.001}, "isotropic_a_MHz": {"HSE06": -2.18, "DD-PBE0": -1.92, "r²SCAN": -2.59, "PBEsol": -3.14}, "axial_b_MHz": {"HSE06": -0.52, "DD-PBE0": -0.57, "r²SCAN": -0.37, "PBEsol": -0.35}, "principal_values_in_HSE06_MHz": [-3.23, -2.04, -1.28], "axis_of_b_in_HSE06": "1.00 0.00 0.00", "quadrupole_coupling_eQVzz/h_MHz": {"HSE06": -2.2, "DD-PBE0": -2.45, "r²SCAN": -1.57, "PBEsol": -1.08}, "η_in_HSE06": 0.46}, {"nucleus": "¹⁷O", "count": 2, "role": "the one with the most spin in HSE06", "place_Å": "0.00 -1.12 -1.20", "neighbours": "4 Mg at 2.02 to 2.17 Å and 1 Na at 2.25 Å", "spin_on_each_atom": {"HSE06": 0.804, "DD-PBE0": 0.855, "r²SCAN": 0.685, "PBEsol": 0.554}, "spin_in_its_sphere_in_HSE06": {"s": 0.011, "p": 0.64}, "isotropic_a_MHz": {"HSE06": -13.7, "DD-PBE0": -15.4, "r²SCAN": -26.7, "PBEsol": -7.47}, "core's_part_of_a_in_HSE06_MHz": 33.3, "axial_b_MHz": {"HSE06": -39.3, "DD-PBE0": -41.6, "r²SCAN": -33.1, "PBEsol": -22.8}, "principal_values_in_HSE06_MHz": [-92.3, 26.1, 25.1], "axis_of_b_in_HSE06": "0.00 0.95 0.30", "quadrupole_coupling_eQVzz/h_MHz": {"HSE06": -15.3, "DD-PBE0": -16.3, "r²SCAN": -12.6, "PBEsol": -8.36}, "η_in_HSE06": 0.08}, {"nucleus": "¹⁷O", "count": 1, "place_Å": "0.00 3.16 -1.05", "from_the_nearest_atom_with_the_most_spin_Å": 2.9, "neighbours": "5 Mg at 2.13 to 2.22 Å", "spin_on_each_atom": {"HSE06": 0.767, "DD-PBE0": 0.836, "r²SCAN": 0.595, "PBEsol": 0.473}, "spin_in_its_sphere_in_HSE06": {"s": 0.011, "p": 0.614}, "isotropic_a_MHz": {"HSE06": -15.1, "DD-PBE0": -17.1, "r²SCAN": -24.8, "PBEsol": -7.76}, "core's_part_of_a_in_HSE06_MHz": 32.0, "axial_b_MHz": {"HSE06": -37.9, "DD-PBE0": -41.1, "r²SCAN": -29.3, "PBEsol": -21.2}, "principal_values_in_HSE06_MHz": [-91.0, 23.2, 22.5], "axis_of_b_in_HSE06": "0.00 1.00 -0.05", "quadrupole_coupling_eQVzz/h_MHz": {"HSE06": -14.3, "DD-PBE0": -15.7, "r²SCAN": -10.6, "PBEsol": -7.24}, "η_in_HSE06": 0.01}, {"nucleus": "¹⁷O", "count": 2, "place_Å": "-2.19 1.05 -1.02", "from_the_nearest_atom_with_the_most_spin_Å": 3.05, "neighbours": "5 Mg at 2.04 to 2.08 Å", "spin_on_each_atom": {"HSE06": 0.111, "DD-PBE0": 0.079, "r²SCAN": 0.16, "PBEsol": 0.162}, "spin_in_its_sphere_in_HSE06": {"s": 0.003, "p": 0.1}, "isotropic_a_MHz": {"HSE06": -4.58, "DD-PBE0": -4.52, "r²SCAN": -7.12, "PBEsol": -2.54}, "core's_part_of_a_in_HSE06_MHz": 5.27, "axial_b_MHz": {"HSE06": -4.7, "DD-PBE0": -3.45, "r²SCAN": -6.08, "PBEsol": -5.07}, "principal_values_in_HSE06_MHz": [-14.0, 1.24, -1.01], "axis_of_b_in_HSE06": "0.96 0.10 0.25", "quadrupole_coupling_eQVzz/h_MHz": {"HSE06": -0.93, "DD-PBE0": -0.56, "r²SCAN": -1.4, "PBEsol": -1.08}, "η_in_HSE06": 0.85}, {"nucleus": "¹⁷O", "count": 1, "place_Å": "0.01 -3.13 -3.11", "from_the_nearest_atom_with_the_most_spin_Å": 2.77, "neighbours": "6 Mg at 2.09 to 2.16 Å", "spin_on_each_atom": {"HSE06": 0.075, "DD-PBE0": 0.061, "r²SCAN": 0.087, "PBEsol": 0.088}, "spin_in_its_sphere_in_HSE06": {"s": 0.002, "p": 0.067}, "isotropic_a_MHz": {"HSE06": -3.44, "DD-PBE0": -3.71, "r²SCAN": -4.53, "PBEsol": -1.81}, "core's_part_of_a_in_HSE06_MHz": 3.62, "axial_b_MHz": {"HSE06": -4.36, "DD-PBE0": -3.64, "r²SCAN": -4.88, "PBEsol": -4.58}, "principal_values_in_HSE06_MHz": [-12.2, 0.93, 0.91], "axis_of_b_in_HSE06": "0.00 0.71 0.70", "quadrupole_coupling_eQVzz/h_MHz": {"HSE06": -1.44, "DD-PBE0": -1.2, "r²SCAN": -1.53, "PBEsol": -1.33}, "η_in_HSE06": 0.35}, {"nucleus": "¹⁷O", "count": 1, "place_Å": "0.00 3.12 3.14", "from_the_nearest_atom_with_the_most_spin_Å": 2.8, "neighbours": "6 Mg at 2.07 to 2.14 Å", "spin_on_each_atom": {"HSE06": 0.06, "DD-PBE0": 0.051, "r²SCAN": 0.07, "PBEsol": 0.072}, "spin_in_its_sphere_in_HSE06": {"s": 0.001, "p": 0.054}, "isotropic_a_MHz": {"HSE06": -2.3, "DD-PBE0": -2.64, "r²SCAN": -3.23, "PBEsol": -1.08}, "core's_part_of_a_in_HSE06_MHz": 2.91, "axial_b_MHz": {"HSE06": -3.53, "DD-PBE0": -3.08, "r²SCAN": -3.93, "PBEsol": -3.75}, "principal_values_in_HSE06_MHz": [-9.36, 1.25, 1.2], "axis_of_b_in_HSE06": "0.00 0.72 0.69", "quadrupole_coupling_eQVzz/h_MHz": {"HSE06": -1.14, "DD-PBE0": -1.01, "r²SCAN": -1.18, "PBEsol": -1.02}, "η_in_HSE06": 0.41}, {"nucleus": "¹⁷O", "count": 1, "place_Å": "0.00 5.23 -3.12", "from_the_nearest_atom_with_the_most_spin_Å": 5.83, "neighbours": "6 Mg at 2.07 to 2.14 Å", "spin_on_each_atom": {"HSE06": 0.032, "DD-PBE0": 0.026, "r²SCAN": 0.041, "PBEsol": 0.045}, "spin_in_its_sphere_in_HSE06": {"s": 0.001, "p": 0.029}, "isotropic_a_MHz": {"HSE06": -0.84, "DD-PBE0": -0.96, "r²SCAN": -1.58, "PBEsol": -0.53}, "core's_part_of_a_in_HSE06_MHz": 1.58, "axial_b_MHz": {"HSE06": -1.97, "DD-PBE0": -1.64, "r²SCAN": -2.37, "PBEsol": -2.33}, "principal_values_in_HSE06_MHz": [-4.79, 1.14, 1.12], "axis_of_b_in_HSE06": "0.00 0.74 -0.68", "quadrupole_coupling_eQVzz/h_MHz": {"HSE06": -0.78, "DD-PBE0": -0.7, "r²SCAN": -0.82, "PBEsol": -0.75}, "η_in_HSE06": 0.55}, {"nucleus": "²⁵Mg", "count": 1, "place_Å": "0.00 5.38 -1.05", "from_the_nearest_atom_with_the_most_spin_Å": 4.7, "neighbours": "6 O at 2.00 to 2.22 Å", "spin_on_each_atom": {"HSE06": 0.007, "DD-PBE0": 0.009, "r²SCAN": 0.005, "PBEsol": 0.005}, "spin_in_its_sphere_in_HSE06": {"s": -0.002, "p": 0.001, "d": 0.003}, "isotropic_a_MHz": {"HSE06": 1.94, "DD-PBE0": 1.8, "r²SCAN": 1.47, "PBEsol": 0.89}, "axial_b_MHz": {"HSE06": -0.28, "DD-PBE0": -0.32, "r²SCAN": -0.22, "PBEsol": -0.17}, "principal_values_in_HSE06_MHz": [2.23, 2.22, 1.37], "axis_of_b_in_HSE06": "0.00 1.00 -0.04", "quadrupole_coupling_eQVzz/h_MHz": {"HSE06": 5.33, "DD-PBE0": 6.26, "r²SCAN": 3.36, "PBEsol": 1.88}, "η_in_HSE06": 0.12}], "agreement_between_methods": {"about": "Each is against HSE06. The overlap is 1 − Σ|s − s′|/Σ(|s| + |s′|) over all atoms, and is 1 where their spins are the same. The counts and the mean are over the shells above that have a principal value of 5 MHz or more in HSE06, and the mean is of the changes' sizes, in the principal value whose axis lies nearest to that of HSE06's largest.", "DD-PBE0": {"overlap_of_the_atoms'_spins": 0.94, "shells_with_the_same_sign_of_a": "5 of 5", "same_strongest_shell": false, "mean_change_in_the_largest_principal_value_percent": 10}, "r²SCAN": {"overlap_of_the_atoms'_spins": 0.86, "shells_with_the_same_sign_of_a": "5 of 5", "same_strongest_shell": true, "mean_change_in_the_largest_principal_value_percent": 17}, "PBEsol": {"overlap_of_the_atoms'_spins": 0.74, "shells_with_the_same_sign_of_a": "5 of 5", "same_strongest_shell": true, "mean_change_in_the_largest_principal_value_percent": 23}}, "host_crystal": {"space_group": "Fm-3m", "primitive_cell_Å": ["2.1019 -2.1019 0.0000", "-2.1019 0.0000 -2.1019", "2.1019 2.1019 0.0000"], "supercell_matrix": [[1, 4, 5], [-1, -2, 3], [3, -2, -1]], "nearest_image_Å": 12.6}, "run_times": ["a rough start in PBEsol or PBEsol+U, an HSE06 relaxation, and the couplings in HSE06 and then in the three other methods, in VASP (159 atoms): 3,198 s on 16 vCPUs (AMD EPYC)."]}